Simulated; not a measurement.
{"formula": "Ta6W5Ge", "space_group": "Immm", "property": "optical response and colour of a metal", "method": {"name": "r²SCAN", "program": "dft", "known_error": "In our tests on 21 metals, its reflectance near 633 nm missed the measured one by 4 percentage points in the median, but by 19 to 28 in copper, TiN and AuAl₂, and in an earlier test by 38 in VN."}, "notes": ["The spectrum is that of independent particles, without local fields or spin–orbit coupling. The free electrons' damping isn't calculated, but taken as 0.1 eV. The transitions between bands are smeared by 0.1 eV, and their lifetimes, which would smooth peaks and dips, are left out.", "A reflectance is a flat surface's at normal incidence, and the colour is that of its mirror reflection in daylight. They and ε are means over polarisations. The film is free-standing and has that mean ε, and the sunlight is AM1.5G. The sphere is far smaller than the wavelength, and a value for a range is a mean over photon energy.", "The lowest plasmon is taken as the first energy at which ε₁ rises through zero with an ε₂ under 2, or under 5 if that zero is sharp. The strongest peak of energy loss can lie far higher. Over 8 eV ε₁ often grazes zero, so the plasmon can be many eV wide, and another zero could have counted. Its energy hasn't been tested against measurement."], "structure": {"cell": {"a": 4.558, "b": 6.452, "c": 13.693}, "sites": [["Ta", "4g", 0, 0.2436, 0], ["Ta", "8l", 0, 0.2514, 0.3323], ["W", "2b", 0, 0.5, 0.5], ["W", "4i", 0, 0, 0.1678], ["W", "4j", 0.5, 0, 0.3379], ["Ge", "2c", 0.5, 0.5, 0]], "relaxed_in": "r²SCAN", "starting_structure": "a calculated one from the Alexandria database"}, "values": {"unscreened_plasma_energy_of_free_electrons_eV": 4.05, "least_unscreened_plasma_energy_over_polarisations_eV": 3.73, "polarisation_of_plasmon_and_onset": "along b", "lowest_plasmon_eV": 23.13, "interband_onset_eV": null, "reflectance_percent": {"450 nm": 53, "550 nm": 56, "633 nm": 59, "650 nm": 59}, "permittivity_at_633_nm": {"ε1": 2.4, "ε2": 30}, "interband_ε2": {"0.5 eV": 62, "0.75 eV": 48, "1 eV": 36, "1.25 eV": 37, "1.5 eV": 35, "2 eV": 29, "3 eV": 19, "5 eV": 18}, "colour_CIELAB": {"L*": 80, "a*": 2, "b*": 3, "C*": 3}, "sunlight_absorbed_by_an_opaque_piece_percent": 41, "daylight_through_a_10_nm_film_percent": 17, "width_of_hyperbolic_range_eV": 0.0, "absorption_of_a_small_sphere_in_water_um2_per_um3": {"400 to 700 nm": 11, "700 to 1350 nm": 3.7}, "mean_interband_ε2_from_800_to_2500_nm": 42}, "ground_state": {"method": "r²SCAN", "program": "dft", "energy_above_hull_meV_per_atom": 87, "magnetic_order": "none"}, "notes_on_the_results": {"notes": ["The free electrons' plasma energy is 4.05 eV (3.7 along a, 4.3 along b and 4.1 along c). The plasmon is given for light polarised along b, where the crystal conducts best. That polarisation's ε₁ first rises through zero at 0.95 eV, but with an ε₂ of 36 that is too damped to count as a plasmon. The lowest zero that is sharp, or has little loss, is the plasmon at 23.13 eV.", "For light polarised along b, the ε₂ of the transitions between bands is already over 1 at 0.3 eV, the lowest energy that is looked at, so no onset is given. A clear window, in which it stays under 1 just above the plasmon, is looked for only where the plasmon lies under 5 eV.", "At 633 nm, by axis, ε is 4.7 + 30i along a, −0.17 + 31i along b and 2.7 + 28i along c. Depending on the polarisation, it reflects 58% along a, 61% along b and 58% along c, a contrast of 3 points.", "The absorption of a small sphere of it in water has no strong, clear peak between 0.5 and 5 eV, but rises to 29 μm² per μm³ by 5 eV. The sphere's plasmon needs ε₁ near −3.5 and a small ε₂.", "From 1.95 eV to 2.33 eV, ε₁ is negative for one polarisation and positive for another, and that is the widest of several such stretches. But to count as hyperbolic it has to be larger in size than ε₂ in both, and no such range is 0.05 eV wide. Within that stretch it comes nearest at 2.16 eV, where ε is 3.2 + 27i along a, −1.4 + 27i along b and 2.1 + 24i along c."]}, "run_times": {"this_property": ["r²SCAN single point with independent-particle optics (12 atoms, 320 k-points, 160-point k-mesh for the optics, 197 bands, k·p interpolation between the k-points): 4.3 min on 4 vCPUs (Intel Xeon)."]}}